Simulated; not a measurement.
{"formula": "Ca2Sn2Bi3", "space_group": "C2/m", "property": "Bader charges", "method": {"name": "r²SCAN+rVV10, with Bader's analysis of the density", "program": "our DFT code", "known_error": "In our tests on over 100 crystals, our DFT code's and VASP's mean charges of an element differed by 0.01 e in the median, and by about 0.3 e at most, in perchlorates, where our DFT code's match a calculation with all the electrons."}, "notes": ["Sites are numbered by element in the order of the structure's list, and are given only where an element's atoms differ by 0.05 e or more.", "A Bader charge is not an oxidation state: in a salt it's usually smaller, and in an alloy it also counts how the atoms share the space.", "Our own script averages the atoms' charges, and gives any maximum of the density on a bond between two like atoms of a non-metal or metalloid to those atoms.", "Electrons between the atoms, as in an electride, count as an atom's unless the density has a maximum there.", "The values leave out spin–orbit coupling."], "values": {"mean_charges_e": {"Ca": 1.38, "Sn": -0.28, "Bi": -0.73}, "charges_of_unlike_sites_e": {"Bi1": -0.6, "Bi2": -0.8}, "mean_basin_volumes_Å3": {"Ca": 15.7, "Sn": 35.2, "Bi": 41.4}}, "structure": {"cell": {"a": 12.053, "b": 4.439, "c": 9.923, "beta": 121.68}, "sites": [["Ca", "4i", 0.2657, 0, 0.8039], ["Sn", "4i", 0.3181, 0, 0.4817], ["Bi", "2a", 0, 0, 0], ["Bi", "4i", 0.4447, 0, 0.2057]], "relaxed_in": "r²SCAN+rVV10", "starting_structure": "a calculated one from the Alexandria database"}, "ground_state": {"method": "r²SCAN+rVV10", "program": "our DFT code", "energy_above_hull_meV_per_atom": 77, "magnetic_order": "none"}, "run_times": {"this_property": ["Our DFT code, r²SCAN+rVV10 single point with Bader charges (7 atoms, 432 k-points): 13 s on 16 vCPUs (AMD EPYC)."]}}